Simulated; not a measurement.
{"material": "amorphous Ge₀.₉Be₀.₁O₁.₉ on 4H-SiC", "family": "amorphous insulators on GaN and silicon carbide", "design": {"channel": "4H-SiC", "host": "Ge", "guest": "Be", "share": 0.1, "nitrogen": 0}, "what": "one cell of amorphous Ge₀.₉Be₀.₁O₁.₉", "formula": "Be4Ge36O76", "method": "Quenched from the melt with the learned potential PET-MAD, which also gave the vibrations, and relaxed with its cell in r²SCAN (our DFT code). The gap with vibrations is from one snapshot, so its difference from the gap at rest is noisy. A gap is at Γ. It passes over one filled level for every 20 anions, and up to as many empty ones that are spread over fewer than ten atoms. The optical permittivity is from r²SCAN in VASP.", "check_against_measurements": {"summary": "Barriers for holes were compared with 18 photoemission values from three groups, mostly of simple oxides on GaN. A change of insulator within one group's values was 0.63 eV off, against 1.03 eV for predicting no change, but among the metal oxides alone it was hardly better than predicting no change. Barriers for electrons failed the same check (1.6 eV off, no better than no change), and oxynitrides, the interface's own dipole and the other properties are unchecked.", "properties": {"barrier for holes": {"bar": "missed, with an error in a change of 0.63 eV, where 0.5 was allowed and predicting no change gives 1.03", "least_change_taken_as_resolved": "0.65 eV"}}, "failed": {"barrier for electrons": "an error in a change of 1.63 eV, against a bar of 0.50 and 1.60 for predicting no change"}}, "known_limit": "Against 12 measured cases on GaN and SiC, ten of this method's conduction edges were within about 0.8 eV, as often high as low. MgO's was about 3 eV too low, and that of an oxide of Al and Ti 1.5 eV too high. So a change in the barrier for electrons between insulators was no better than predicting none.", "caveats": ["By our own rule, a cell is partly crystallised if its cations' strongest Bragg peak is over half a perfect crystal's. Glassy ones have 0.15 to 0.4 of it, and some lie between.", "The hybrid's gaps of these glasses can miss those of real films by about 2 eV either way. Silica's is 9.9 eV against a measured 8.9 (Afanas'ev and Stesmans, 2000), and MgO's barriers on GaN are 2.3 eV for holes and 0.1 for electrons, against a measured 1.2 and 2.8 (Supardan and colleagues, 2019)."], "quench_ps": 14.1, "partly_crystallised": false, "density_g_cm3": 3.528, "optical_permittivity_zz": 2.53, "gap_ev": {"r2scan": 3.773, "hse06": 4.989, "dielectric_dependent_pbe0": 7.303, "dielectric_dependent_pbe0_with_vibrations": 6.824}, "cations": {"Be": {"anions_around": 3.0, "median_bond_angstrom": 1.506}, "Ge": {"anions_around": 4.028, "median_bond_angstrom": 1.747}}, "largest_force_left_ev_angstrom": 0.07, "structure_from_learned_potential": {"lattice_angstrom": [[12.26, 0.0, 0.0], [0.0, 12.26, 0.0], [0.0, 0.0, 12.26]], "sites_fractional": [["Ge", 0.6467, 0.831, 0.4938], ["O", 0.525, 0.2461, 0.8752], ["O", 0.7311, 0.3135, 0.9589], ["O", 0.516, 0.4377, 0.4791], ["O", 0.0852, 0.524, 0.1148], ["O", 0.1271, 0.8064, 0.7758], ["Ge", 0.143, 0.946, 0.7953], ["Be", 0.7207, 0.2132, 0.6272], ["O", 0.9658, 0.4079, 0.4883], ["Ge", 0.9074, 0.3774, 0.6153], ["O", 0.0114, 0.9803, 0.8419], ["O", 0.3861, 0.2438, 0.4646], ["Ge", 0.3278, 0.2659, 0.5945], ["Ge", 0.8371, 0.7825, 0.139], ["O", 0.1758, 0.0568, 0.4413], ["O", 0.3341, 0.8066, 0.5692], ["O", 0.5272, 0.3935, 0.0449], ["Ge", 0.1983, 0.7916, 0.3258], ["O", 0.3916, 0.9956, 0.0456], ["O", 0.2347, 0.9938, 0.8885], ["Ge", 0.5108, 0.5573, 0.7992], ["Ge", 0.8275, 0.5568, 0.2265], ["O", 0.8424, 0.4924, 0.6713], ["O", 0.2085, 0.6272, 0.6676], ["Ge", 0.4568, 0.7365, 0.967], ["Ge", 0.0076, 0.3161, 0.8405], ["O", 0.7701, 0.824, 0.0213], ["O", 0.0422, 0.1291, 0.2622], ["O", 0.1338, 0.9113, 0.2784], ["O", 0.9538, 0.605, 0.2762], ["O", 0.5, 0.5762, 0.6588], ["O", 0.5543, 0.0497, 0.76], ["O", 0.9438, 0.4005, 0.9365], ["O", 0.6223, 0.0054, 0.0131], ["Ge", 0.6701, 0.9862, 0.713], ["Ge", 0.5994, 0.3563, 0.9257], ["O", 0.8147, 0.7164, 0.7201], ["O", 0.1691, 0.7007, 0.2218], ["O", 0.754, 0.0798, 0.63], ["Ge", 0.5282, 0.3112, 0.1602], ["Ge", 0.2091, 0.3102, 0.0011], ["O", 0.608, 0.2485, 0.6553], ["Ge", 0.1564, 0.0498, 0.3012], ["O", 0.9373, 0.1919, 0.8461], ["O", 0.6381, 0.8791, 0.6272], ["O", 0.1184, 0.3102, 0.1165], ["Ge", 0.8425, 0.3635, 0.0311], ["Be", 0.3297, 0.9376, 0.9391], ["O", 0.1691, 0.9976, 0.6636], ["O", 0.6054, 0.2274, 0.3988], ["Be", 0.5407, 0.9735, 0.346], ["Ge", 0.0182, 0.2046, 0.1443], ["Ge", 0.5192, 0.1888, 0.7447], ["Ge", 0.1412, 0.6675, 0.7876], ["O", 0.0157, 0.3576, 0.7064], ["Ge", 0.913, 0.6107, 0.7019], ["O", 0.8199, 0.2726, 0.5983], ["O", 0.906, 0.9126, 0.6269], ["Ge", 0.5233, 0.9414, 0.094], ["Ge", 0.9042, 0.3793, 0.3642], ["Ge", 0.1337, 0.0984, 0.5713], ["O", 0.3372, 0.4043, 0.6254], ["Ge", 0.7845, 0.979, 0.3219], ["O", 0.459, 0.3622, 0.2734], ["O", 0.6683, 0.3001, 0.1912], ["O", 0.613, 0.4634, 0.8339], ["O", 0.9691, 0.7417, 0.1008], ["O", 0.531, 0.8021, 0.0702], ["O", 0.6615, 0.9329, 0.3876], ["O", 0.7463, 0.9388, 0.8214], ["O", 0.8201, 0.484, 0.1027], ["O", 0.3378, 0.5914, 0.4896], ["O", 0.7323, 0.0905, 0.2529], ["O", 0.1546, 0.7353, 0.451], ["O", 0.4771, 0.1788, 0.1415], ["O", 0.3716, 0.8285, 0.9064], ["Ge", 0.4215, 0.5029, 0.5646], ["O", 0.7571, 0.6774, 0.197], ["O", 0.5191, 0.9736, 0.2276], ["Ge", 0.7127, 0.2234, 0.3025], ["Ge", 0.4126, 0.8375, 0.4545], ["O", 0.2905, 0.1961, 0.012], ["O", 0.201, 0.6227, 0.9076], ["O", 0.3396, 0.8087, 0.3341], ["O", 0.3864, 0.4999, 0.8403], ["O", 0.2818, 0.4275, 0.0277], ["O", 0.5412, 0.6796, 0.8652], ["O", 0.7931, 0.4684, 0.3324], ["O", 0.4663, 0.9665, 0.4448], ["O", 0.8471, 0.8892, 0.2349], ["O", 0.9922, 0.1245, 0.5831], ["O", 0.5343, 0.7542, 0.4588], ["O", 0.1461, 0.3063, 0.8756], ["O", 0.3849, 0.1886, 0.6996], ["Ge", 0.351, 0.1198, 0.1138], ["Ge", 0.2509, 0.6905, 0.5484], ["O", 0.3905, 0.6284, 0.0342], ["O", 0.2707, 0.0988, 0.2287], ["O", 0.1918, 0.2261, 0.5927], ["O", 0.8494, 0.0396, 0.9998], ["Ge", 0.9666, 0.0799, 0.9301], ["O", 0.8723, 0.0151, 0.4263], ["Ge", 0.048, 0.6448, 0.1744], ["Ge", 0.493, 0.3179, 0.4063], ["Ge", 0.3105, 0.5443, 0.9526], ["Be", 0.0724, 0.4193, 0.1748], ["O", 0.8873, 0.2522, 0.1129], ["O", 0.0158, 0.5982, 0.7983], ["O", 0.9676, 0.6817, 0.5849], ["O", 0.0038, 0.3693, 0.2649], ["Ge", 0.8825, 0.0385, 0.5659], ["O", 0.7753, 0.7711, 0.4855], ["O", 0.0565, 0.1181, 0.035], ["Ge", 0.7447, 0.9513, 0.9638], ["Ge", 0.8635, 0.7798, 0.5989], ["O", 0.8358, 0.2533, 0.3646]]}, "structure_after_r2scan": {"lattice_angstrom": [[12.293, 0.049, 0.126], [0.049, 12.393, 0.037], [0.126, 0.037, 11.949]], "sites_fractional": [["Ge", 0.6484, 0.829, 0.4874], ["O", 0.5433, 0.2375, 0.8742], ["O", 0.7397, 0.3238, 0.9489], ["O", 0.5132, 0.432, 0.4768], ["O", 0.0952, 0.5266, 0.1203], ["O", 0.1236, 0.8049, 0.7795], ["Ge", 0.1386, 0.9416, 0.8063], ["Be", 0.7206, 0.2101, 0.6206], ["O", 0.9587, 0.4086, 0.4887], ["Ge", 0.9041, 0.3795, 0.6222], ["O", 0.0082, 0.9751, 0.8592], ["O", 0.384, 0.2391, 0.4697], ["Ge", 0.3238, 0.2658, 0.602], ["Ge", 0.839, 0.7825, 0.133], ["O", 0.1845, 0.057, 0.4479], ["O", 0.337, 0.7995, 0.5717], ["O", 0.5277, 0.3931, 0.0381], ["Ge", 0.197, 0.7988, 0.3258], ["O", 0.3926, 0.9934, 0.0455], ["O", 0.2297, 0.9855, 0.901], ["Ge", 0.5078, 0.5567, 0.7957], ["Ge", 0.8268, 0.5609, 0.2263], ["O", 0.8396, 0.4937, 0.6805], ["O", 0.2049, 0.6257, 0.6703], ["Ge", 0.4565, 0.7336, 0.97], ["Ge", 0.0162, 0.315, 0.8417], ["O", 0.7754, 0.826, 0.0125], ["O", 0.0469, 0.1403, 0.2766], ["O", 0.1315, 0.9185, 0.282], ["O", 0.9527, 0.6047, 0.2779], ["O", 0.4946, 0.5773, 0.6522], ["O", 0.551, 0.0456, 0.7515], ["O", 0.9551, 0.3972, 0.9437], ["O", 0.6196, 0.9994, 0.0061], ["Ge", 0.6702, 0.9856, 0.7059], ["Ge", 0.6051, 0.3554, 0.9182], ["O", 0.8098, 0.7175, 0.7184], ["O", 0.1661, 0.7106, 0.2194], ["O", 0.7541, 0.0779, 0.6188], ["Ge", 0.5265, 0.3089, 0.1551], ["Ge", 0.2147, 0.3103, 0.0006], ["O", 0.6038, 0.2403, 0.6402], ["Ge", 0.1582, 0.0547, 0.3056], ["O", 0.9509, 0.1905, 0.8458], ["O", 0.6437, 0.8741, 0.6252], ["O", 0.1213, 0.3129, 0.1177], ["Ge", 0.8443, 0.3666, 0.0329], ["Be", 0.3296, 0.9326, 0.9429], ["O", 0.1669, 0.997, 0.6729], ["O", 0.601, 0.2203, 0.3928], ["Be", 0.5422, 0.9787, 0.3494], ["Ge", 0.016, 0.2161, 0.1569], ["Ge", 0.5206, 0.1851, 0.7412], ["Ge", 0.1361, 0.6672, 0.7929], ["O", 0.018, 0.3622, 0.7058], ["Ge", 0.9089, 0.6121, 0.705], ["O", 0.8199, 0.2736, 0.6149], ["O", 0.908, 0.9076, 0.6183], ["Ge", 0.5231, 0.9374, 0.0936], ["Ge", 0.8968, 0.3793, 0.3642], ["Ge", 0.1341, 0.0976, 0.5788], ["O", 0.3323, 0.404, 0.6269], ["Ge", 0.7869, 0.9812, 0.3157], ["O", 0.454, 0.3564, 0.2714], ["O", 0.667, 0.3006, 0.1839], ["O", 0.6077, 0.4581, 0.8191], ["O", 0.9699, 0.7369, 0.0945], ["O", 0.5293, 0.7985, 0.0751], ["O", 0.6642, 0.9389, 0.3874], ["O", 0.753, 0.9471, 0.8139], ["O", 0.8217, 0.4895, 0.0998], ["O", 0.3336, 0.588, 0.4846], ["O", 0.7365, 0.092, 0.2444], ["O", 0.1545, 0.7393, 0.4538], ["O", 0.4795, 0.1773, 0.1356], ["O", 0.3757, 0.8268, 0.9058], ["Ge", 0.4169, 0.5003, 0.5613], ["O", 0.7575, 0.6813, 0.1963], ["O", 0.5208, 0.976, 0.2285], ["Ge", 0.7115, 0.2221, 0.2955], ["Ge", 0.4133, 0.8377, 0.4529], ["O", 0.2937, 0.1951, 0.0077], ["O", 0.1946, 0.6207, 0.9152], ["O", 0.3382, 0.8144, 0.3311], ["O", 0.3818, 0.5053, 0.8392], ["O", 0.2862, 0.4254, 0.0314], ["O", 0.5428, 0.673, 0.8678], ["O", 0.7893, 0.4707, 0.3325], ["O", 0.4664, 0.9654, 0.4504], ["O", 0.8491, 0.8895, 0.2282], ["O", 0.992, 0.1206, 0.5832], ["O", 0.5363, 0.7563, 0.4492], ["O", 0.1553, 0.3095, 0.8713], ["O", 0.3831, 0.1941, 0.7116], ["Ge", 0.354, 0.119, 0.1114], ["Ge", 0.2509, 0.6887, 0.5485], ["O", 0.3853, 0.6293, 0.0399], ["O", 0.2736, 0.1008, 0.2308], ["O", 0.1889, 0.2241, 0.6039], ["O", 0.8416, 0.0484, 0.0024], ["Ge", 0.9666, 0.0832, 0.9406], ["O", 0.8784, 0.0174, 0.4165], ["Ge", 0.0498, 0.6464, 0.1752], ["Ge", 0.4901, 0.3116, 0.4066], ["Ge", 0.3071, 0.5456, 0.9579], ["Be", 0.0761, 0.4212, 0.176], ["O", 0.8833, 0.2554, 0.1179], ["O", 0.0091, 0.6033, 0.8046], ["O", 0.9647, 0.6773, 0.5812], ["O", 0.9988, 0.3654, 0.2612], ["Ge", 0.8857, 0.0345, 0.5603], ["O", 0.7773, 0.7699, 0.4754], ["O", 0.0515, 0.1222, 0.0488], ["Ge", 0.7474, 0.9545, 0.9597], ["Ge", 0.8621, 0.7774, 0.5927], ["O", 0.8278, 0.2557, 0.367]]}, "run_times": ["r²SCAN and HSE06 on the channel's crystal in our DFT code (8 atoms): 8 s on 16 vCPUs (Intel Xeon).", "melt, quench and vibrations of the glass with PET-MAD, 6 runs (116 atoms): 1,809 to 2,325 s each on 4 vCPUs (AMD EPYC).", "r²SCAN relaxation of the glass in our DFT code, 6 runs (116 atoms): 219 to 314 s each on 16 vCPUs (Intel Xeon).", "levels of the glass in our DFT code, once with HSE06 and twice with dielectric-dependent PBE0, 6 runs (116 atoms): 659 to 885 s each on 16 vCPUs (Intel Xeon).", "melt and quench of the insulator on the channel with PET-MAD, 10 runs (290 atoms): 840 to 2,121 s each on 16 vCPUs (AMD EPYC, Intel Xeon).", "r²SCAN relaxation of the stack in our DFT code, 10 runs (386 atoms): 261 to 732 s each on 16 vCPUs (Intel Xeon)."]}